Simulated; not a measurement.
{"formula": "CsAuI3", "space_group": "I4/mmm", "property": "the gap and the moments in a hybrid functional", "method": {"name": "a hybrid functional, starting from the crystal as relaxed in r²SCAN+rVV10", "program": "dft", "settings": {"hybrid": "r2SCANh"}, "run_in": "r²SCANh", "as_run": ["The DFT code calculated the crystal as relaxed in r²SCAN+rVV10, with no atom moved, in r²SCANh, which has 10% exact exchange at every range, with the rest of exchange and correlation from r²SCAN."], "in_general": "Bands and any moments are made self-consistent in the hybrid from the ground state's magnetic order, with atoms held and without spin–orbit coupling. The less a crystal screens, the more exact exchange it needs. In our tests against 125 nonmagnetic solids' measured gaps, HSE06 was mostly nearer where PBE0 gave under 5 eV, which averaged 0.5 too wide. PBE0 was nearer above. Beyond 6.5 eV both fell short. The DFT code gives the levels and the moments, and our own scripts find the band edges among them.", "caveats": ["Spin–orbit coupling, which is left out, may narrow this gap. In our tests on 207 iodides, pooled over methods from PBE and r²SCAN to hybrids and G₀W₀, it took 0.2 eV off the gap in the median, and up to 0.5."]}, "notes": ["The DFT code calculated the crystal as relaxed in r²SCAN+rVV10, with no atom moved, in r²SCANh, which has 10% exact exchange at every range, with the rest of exchange and correlation from r²SCAN."], "structure": {"cell": {"a": 8.216, "c": 11.992}, "sites": [["Cs", "4d", 0, 0.5, 0.25], ["Au", "2a", 0, 0, 0], ["Au", "2b", 0, 0, 0.5], ["I", "4e", 0, 0, 0.2183], ["I", "8h", 0.2689, 0.2689, 0]], "relaxed_in": "r²SCAN+rVV10", "starting_structure": "a measured one from the Crystallography Open Database"}, "values": {"band_gap_by_r²SCANh_in_eV": 0.83}, "notes_on_the_results": {"notes": ["Band gap (r²SCANh): 0.83 eV, indirect, from a point near k = (0.41, 0, 0.03) to a point near k = (0.49, 0, 0.01). At their nearest, the two edges' k-points lie 0.06 Å⁻¹ apart. The least direct gap is 0.86 eV, at a point near k = (0.45, 0, 0). Spin–orbit coupling, which is left out, may narrow this gap. In our tests on 207 iodides, pooled over methods from PBE and r²SCAN to hybrids and G₀W₀, it took 0.2 eV off the gap in the median, and up to 0.5. r²SCAN+rVV10's own gap is 0.54 eV, and its least direct gap is 0.56 eV. Here k is in the reciprocal axes of the conventional cell."]}, "run_times": {"this_calculation": ["r²SCANh single point (10 atoms, 75 k-points): 83 s on 16 vCPUs (Intel Xeon).", "r²SCANh single point with band energies (10 atoms, 75 k-points, bands at 6 k-points): 64 s on 16 vCPUs (AMD EPYC).", "Together these used 39 vCPU-minutes."]}}